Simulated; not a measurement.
{"formula": "CsPb2CrBr8", "space_group": "P-1", "property": "electric field gradients and quadrupole couplings", "method": {"name": "r²SCAN+U+rVV10 (U = 1 eV on Cr)", "program": "dft", "known_error": "In our tests on 74 crystals, none a known magnet or with a U, 83 quadrupole couplings lay typically 10% from the measured ones, but small ones can be far off, and in four salts with nearly degenerate d orbitals Fe's Mössbauer splittings were mostly 1.6 to 3 times too large."}, "notes": ["The gradients are for atoms at rest. Vzz is the tensor's principal value of largest size. A coupling is the size of eQVzz/h, for the isotope's tabulated quadrupole moment Q (Stone, IAEA, INDC(NDS)-0833, 2021). A site's number counts its element's sites in the structure's order.", "Spin–orbit coupling is left out, which can move the gradients at and beside Pb. In our tests it moved some heavy elements' by next to nothing, and Bi's in Bi₂Se₃ by over half.", "We haven't compared a gradient at Pb with measurement, so the known error doesn't cover it.", "The gradients are those of the magnetic state, whose order, uneven filling of the orbitals or slight distortion can give a site a gradient or an asymmetry that the structure's symmetry forbids. Where it makes a site's atoms differ, the largest is given. An NQR line leaves out the hyperfine field of that order, which would split it.", "The remaining notes are on the crystal's structure and ground state.", "In our tests on five chlorides and bromides, the gap in r²SCAN with a U was up to 1.5 eV too narrow.", "r²SCAN+U+rVV10 can choose the wrong magnetic order, or give one to a crystal that really has none."], "caution": "Some of these results are doubtful; see the notes after them.", "structure": {"cell": {"a": 7.05, "b": 7.022, "c": 8.413, "alpha": 71.96, "beta": 91.63, "gamma": 91.91}, "sites": [["Cs", "1a", 0, 0, 0], ["Pb", "2i", 0.4589, 0.4838, 0.2641], ["Cr", "1g", 0, 0.5, 0.5], ["Br", "2i", 0.0306, 0.4443, 0.2186], ["Br", "2i", 0.2524, 0.7734, 0.4222], ["Br", "2i", 0.2458, 0.2401, 0.6167], ["Br", "2i", 0.4811, 0.7849, 0.9377]], "relaxed_in": "r²SCAN+U+rVV10 (U = 1 eV on Cr)", "starting_structure": "a calculated one from the Alexandria database"}, "values": {"sites": {"Cs": {"Vzz_1e21_V_per_m2": -3.5, "asymmetry": 0.86, "isotope": "133Cs", "quadrupole_coupling_size_MHz": 0.291, "highest_NQR_line_MHz": 0.057}, "Pb": {"Vzz_1e21_V_per_m2": -10.7, "asymmetry": 1.0}, "Cr": {"Vzz_1e21_V_per_m2": 0.59, "asymmetry": 0.41, "isotope": "53Cr", "quadrupole_coupling_size_MHz": 2.15, "highest_NQR_line_MHz": 1.1}, "Br1": {"Vzz_1e21_V_per_m2": -19.8, "asymmetry": 0.91, "Vzz_axis": "at 89° to its shortest bond (to Cr)", "isotope": "79Br", "quadrupole_coupling_size_MHz": 148, "highest_NQR_line_MHz": 83.6}, "Br2": {"Vzz_1e21_V_per_m2": 18.3, "asymmetry": 0.16, "Vzz_axis": "towards a neighbouring Cr", "isotope": "79Br", "quadrupole_coupling_size_MHz": 137, "highest_NQR_line_MHz": 68.8}, "Br3": {"Vzz_1e21_V_per_m2": 18.1, "asymmetry": 0.21, "Vzz_axis": "towards a neighbouring Cr", "isotope": "79Br", "quadrupole_coupling_size_MHz": 135, "highest_NQR_line_MHz": 68.1}, "Br4": {"Vzz_1e21_V_per_m2": -11.9, "asymmetry": 0.97, "isotope": "79Br", "quadrupole_coupling_size_MHz": 89.2, "highest_NQR_line_MHz": 51.1}}}, "ground_state": {"method": "r²SCAN+U+rVV10", "program": "dft", "energy_above_hull_meV_per_atom": 22, "magnetic_order": "antiferromagnetic"}, "notes_on_the_results": {"notes": ["By Löwdin's projections, Br1's p orbital along the axis of Vzz holds 1.90 electrons, and the two across it 1.74 each on average; Br2's p orbital along the axis of Vzz holds 1.70 electrons, and the two across it 1.84 each on average; Br3's p orbital along the axis of Vzz holds 1.70 electrons, and the two across it 1.83 each on average. These counts move charge from anions to cations, so they compare only between sites with like neighbours, and to about 0.03 electron. In our tests an imbalance of under 0.2 electron followed the gradient poorly.", "Where the asymmetry is near 1, Vzz's sign and axis say little."]}, "run_times": {"this_property": ["r²SCAN+U+rVV10 single point with electric field gradients (24 atoms, 60 k-points, spin-polarised): 50 s on 16 vCPUs (Intel Xeon).", "r²SCAN+U+rVV10 single point (24 atoms, 60 k-points, spin-polarised): 41 s on 16 vCPUs (AMD EPYC).", "Together these used 24 vCPU-minutes."]}}